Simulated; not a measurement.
{"formula": "K5AgO", "space_group": "C2/c", "property": "band gap", "method": {"name": "HSE06, without phonons or spin–orbit coupling", "program": "dft", "known_error": "In our tests HSE06 closed several narrow gaps, of up to 0.3 eV, and an optical one of 0.75 eV. A zero can also be false where the real crystal has a lower symmetry."}, "notes": ["The calculation keeps the crystal's symmetry, so it could miss a gap that needs orbitals or charges to order, or atoms to pair."], "structure": {"cell": {"a": 13.409, "b": 9.219, "c": 10.731, "beta": 114.48}, "sites": [["K", "4e", 0, 0.0561, 0.25], ["K", "8f", 0.0238, 0.2766, 0.9732], ["K", "8f", 0.2132, 0.0318, 0.6128], ["Ag", "4e", 0, 0.4341, 0.25], ["O", "4a", 0, 0, 0]], "relaxed_in": "r²SCAN", "starting_structure": "a calculated one from the Alexandria database"}, "values": {"band_gap_eV": 0.0}, "ground_state": {"method": "r²SCAN", "program": "dft", "energy_above_hull_meV_per_atom": 64, "band_gap_eV": 0.0, "magnetic_order": "none"}, "run_times": {"this_property": ["HSE06 single point with band energies (14 atoms, 30 k-points, bands at 12 k-points): 24 s on 32 vCPUs (AMD EPYC).", "HSE06 single point (14 atoms, 30 k-points): 21 s on 32 vCPUs (AMD EPYC).", "Together these used 24 vCPU-minutes."]}}